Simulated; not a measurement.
{"formula": "Ca2ZnP2", "space_group": "P6_3/mmc", "property": "effective masses", "method": {"name": "r²SCAN without spin–orbit coupling or phonons, as the bare bands' conductivity masses, averaged over each edge's carriers at 300 K", "program": "The DFT code and BoltzTraP2 26.3.1", "known_error": "In our tests against HSE06 with spin–orbit coupling, r²SCAN's mean masses were 8% off for the electrons of 12 semiconductors and 13% off for the holes of nine, which were mostly too light."}, "notes": ["A carrier's mass is the harmonic mean over directions.", "The distance to the next band is the least at one k-point, among the states within 0.1 eV of the edge.", "Spin–orbit coupling splits a degenerate valence top, and can make the holes' density-of-states mass lighter."], "values": {"electron_mass_mₑ": 0.44, "electron_masses_by_direction_mₑ": {"in the ab plane": 0.69, "along c": 0.25}, "electron_density_of_states_mass_mₑ": 1.4, "effective_density_of_conduction_states_at_300_K_per_cm3": 4e+19, "conduction_bottom_at": "K", "distance_to_the_next_conduction_band_eV": 0.01, "hole_mass_mₑ": 0.98, "hole_masses_by_direction_mₑ": {"in the ab plane": 0.8, "along c": 1.8}, "hole_density_of_states_mass_mₑ": 1.4, "effective_density_of_valence_states_at_300_K_per_cm3": 4.4e+19, "valence_top_at": "Γ", "distance_to_the_next_valence_band_eV": 0.0}, "structure": {"cell": {"a": 4.125, "c": 15.051}, "sites": [["Ca", "4f", "1/3", "2/3", 0.5966], ["Zn", "2b", 0, 0, 0.25], ["P", "2a", 0, 0, 0], ["P", "2c", "1/3", "2/3", 0.25]], "relaxed_in": "r²SCAN", "starting_structure": "a calculated one from the Open Quantum Materials Database"}, "ground_state": {"method": "r²SCAN", "program": "dft", "energy_above_hull_meV_per_atom": 70, "magnetic_order": "none"}, "notes_on_the_results": {"notes": ["Two bands meet at the valence top, to within 5 meV.", "The remaining notes are on the crystal's structure and ground state.", "The crystal lies 70 meV per atom above another structure of this formula, one built by analogy with a form of Ca₂CdP₂, in space group Cmc2_1.", "At its size, the gap in r²SCAN is typically 20 to 40% too narrow, by our tests, and can be under half the real one."]}, "run_times": {"this_property": ["r²SCAN single point with band energies (10 atoms, 128 k-points, bands at 28 k-points): 10 s on 4 vCPUs (AMD EPYC).", "r²SCAN single point with band energies, 5 runs (10 atoms, 128 k-points): from 9 s (bands at 149 k-points) to 14 s (bands at 247 k-points) on 16 vCPUs (AMD EPYC), summing to 53 s.", "BoltzTraP2, band interpolation and Boltzmann transport (10 atoms, 6 bands, 628 irreducible k-points): 44 s on 4 vCPUs (AMD EPYC).", "Together these used 18 vCPU-minutes."]}}